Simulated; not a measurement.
{"formula": "Y2IrAu3Al4", "space_group": "P-4m2", "property": "Mössbauer parameters", "of": {"nucleus": "197Au"}, "method": {"name": "r²SCAN", "program": "dft", "known_error": "Those of linear gold(I) were 11 to 38% too small, and those of square-planar gold(III) up to 1.9 mm/s off, most of all where the measured one is near zero."}, "notes": ["Spin–orbit coupling is left out, which can move the gradients at and beside Ir and Au. In our tests it moved some heavy elements' by next to nothing, and Bi's in Bi₂Se₃ by over half.", "The line was fitted to shifts from −1.47 to +2.45 mm/s, so one outside that range may be further off."], "structure": {"cell": {"a": 4.22, "c": 10.61}, "sites": [["Y", "2g", 0, 0.5, 0.2455], ["Ir", "1a", 0, 0, 0], ["Au", "1b", 0.5, 0.5, 0], ["Au", "2g", 0, 0.5, 0.639], ["Al", "1c", 0.5, 0.5, 0.5], ["Al", "1d", 0, 0, 0.5], ["Al", "2g", 0, 0.5, 0.8723]], "relaxed_in": "r²SCAN", "starting_structure": "a calculated one from the Alexandria database"}, "values": {"sites": {"Au1": {"isomer_shift_mm_per_s": null, "quadrupole_splitting_mm_per_s": 0.66, "Vzz_1e21_V_per_m2": 6.21, "asymmetry": 0, "Vzz_axis": "along c"}, "Au2": {"isomer_shift_mm_per_s": null, "quadrupole_splitting_mm_per_s": 0.61, "Vzz_1e21_V_per_m2": 5.44, "asymmetry": 0.58, "Vzz_axis": "along c (towards a neighbouring Al)"}}}, "ground_state": {"method": "r²SCAN", "program": "dft", "energy_above_hull_meV_per_atom": 69, "magnetic_order": "none"}, "notes_on_the_results": {"notes": ["The parameters are for atoms at rest. Velocities are for the γ ray of 77.3 keV. The splitting has the sign of eQVzz, for the ground level's tabulated quadrupole moment Q of +547 mb (Stone, IAEA, INDC(NDS)-0833, 2021). A site's number counts its element's sites in the structure's order.", "At Au1 the isomer shift comes out as +3.47 mm/s.", "At Au2 the isomer shift comes out as +5.72 mm/s.", "By Löwdin's projections in the DFT code, Au1's d orbitals hold 9.53 electrons, and dxy + dx²−y² − (dxz + dyz)/2 − dz² is −0.02, with z along the axis of Vzz; Au2's d orbitals hold 9.53 electrons, and dxy + dx²−y² − (dxz + dyz)/2 − dz² is +0.01, with z along the axis of Vzz. These counts move charge from anions to cations, so they compare only between sites with like neighbours, and to about 0.03 electron. A positive imbalance makes Vzz more positive, but uneven p orbitals, which aren't counted, often outweigh it.", "The isomer shift is against a source in Pt, from the density at the nucleus by a straight line that is fitted to the measured shifts of 12 sites. It misses those by nearly a fifth of their range, so the shift isn't given as a value."]}, "run_times": {"this_property": ["r²SCAN single point with electric field gradients (10 atoms, 2,250 k-points): 2.5 min on 4 vCPUs (Intel Xeon).", "r²SCAN single point with electric field gradients on a coarser k-mesh as a check (10 atoms, 968 k-points): 53 s on 4 vCPUs (Intel Xeon).", "r²SCAN single point (10 atoms, 486 k-points): 27 s on 4 vCPUs (Intel Xeon).", "Together these used 15 vCPU-minutes."]}}